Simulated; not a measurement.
{"formula": "Au3In2", "space_group": "P-3m1", "property": "vacancy", "of": {"defect": "Au vacancy", "site": ["Au", "2d", "1/3", "2/3", 0.1939], "charge": 0}, "method": {"name": "r²SCAN supercell, relaxed in a fixed cell", "program": "dft", "known_error": "In 25 pure metals the vacancy's energy was 0.3 eV from the measured one on average and up to 1.1 eV off; no alloy or metallic compound was checked, and of magnetic compounds only two oxides, whose O vacancies were 0.3 and 0.9 eV too high."}, "notes": ["It is in a supercell of 50 atoms that repeats every 9.8 Å.", "Its cell was run without spin, so no moment was looked for.", "In the compound the chemical potential of Au is at most its element's, and wherever it is lower, the vacancy costs less by as much.", "An element's sites are numbered in the order in which the structure lists them.", "The values leave out spin–orbit coupling."], "values": {"formation_energy_with_its_atom_put_in_its_element_eV": 0.44, "the_same_with_no_atom_moved_eV": 1.01, "element_as": "fcc Au (space group Fm-3m)", "change_of_net_moment_muB": null}, "structure": {"cell": {"a": 4.62, "c": 5.736}, "sites": [["Au", "1a", 0, 0, 0], ["Au", "2d", "1/3", "2/3", 0.1939], ["In", "2d", "1/3", "2/3", 0.6787]], "relaxed_in": "r²SCAN", "starting_structure": "a calculated one from the Materials Project"}, "ground_state": {"method": "r²SCAN", "program": "dft", "energy_above_hull_meV_per_atom": 7, "magnetic_order": "none"}, "notes_on_the_results": {"notes": ["Of the sites that DFT relaxed, the cheapest is Au2.", "Relaxing moves the nearest atoms: 5 In by 0.10 to 0.41 Å inwards; 3 Au by 0.14 Å inwards on average.", "A learned potential (PET-OMat) gave DFT its first guesses, and found no other low minimum by pushing the atoms around this vacancy. From the undistorted crystal, DFT reached the same energy. Also relaxed: Au1, 0.03 eV higher (its largest move is In's 0.36 Å and its shortest new contact is Au–Au at 3.04 Å)."]}, "run_times": {"this_property": ["The learned potential PET-OMat, relaxations of a supercell with a vacancy (49 atoms, 2 defect positions): 76 s on 16 vCPUs (AMD EPYC).", "r²SCAN relaxation in a fixed cell, 5 runs (3×3×3 k-mesh): from 80 s (49 atoms, 6 steps) to 4.2 min (49 atoms, 7 steps) on 16 vCPUs (AMD EPYC), summing to 12 min.", "r²SCAN single point, 6 runs: from 22 s (5 atoms, 1,400 k-points) to 4.7 min (49 atoms, 140 k-points) on 16 vCPUs (AMD EPYC), summing to 14 min.", "r²SCAN single point (5 atoms, 270 k-points): 11 s on 4 vCPUs (AMD EPYC).", "Together these used 7.4 vCPU-hours.", "Its runs, timed or not, include those on the perfect crystal, but not any shared ones behind its element's energy."]}}